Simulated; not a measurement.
{"formula": "RbCaCl3", "space_group": "I4/mcm", "property": "refractive index and optical absorption", "method": {"name": "r²SCAN+rVV10 by independent particles, moved to HSE06's gap, without excitons, local fields, phonons or spin–orbit coupling", "program": "dft", "known_error": "In our tests on 54 crystals with direct gaps over 1.2 eV, it missed the refractive index measured below the gap by 3% on average, while Abbe numbers were about a quarter too high, and absorption near the edge was often only half the measured."}, "notes": ["The onsets rest on HSE06's gap, which is too narrow in such halides, and leave out excitons, which lower a real edge and so take back part of that error. In our tests on five, that gap lay from 1.5 eV under the measured edge of absorption to 0.3 above it.", "The remaining notes are on the crystal's structure and ground state.", "The gap of a halide in r²SCAN+rVV10 is typically 25 to 35% too narrow, by our tests."], "structure": {"cell": {"a": 7.37, "c": 10.846}, "sites": [["Rb", "4b", 0, 0.5, 0.25], ["Ca", "4c", 0, 0, 0], ["Cl", "4a", 0, 0, 0.25], ["Cl", "8h", 0.1864, 0.6864, 0]], "relaxed_in": "r²SCAN+rVV10", "starting_structure": "a guess, made by putting other elements into another crystal's structure, and relaxing or resizing it with learned potentials"}, "values": {"refractive_index_at_long_wavelengths": 1.63, "electronic_permittivity": 2.67, "refractive_index_at_589_nm": 1.65, "refractive_index_at_589_nm_by_polarisation": {"across c": 1.65, "along c": 1.66}, "birefringence_at_long_wavelengths": 0.006, "birefringence_at_589_nm": 0.006, "abbe_number": 47, "onset_of_direct_absorption_at_1_per_μm_eV": 6.84, "onset_above_band_gap_eV": 0.11, "onset_of_direct_absorption_at_10_per_μm_eV": 7.39, "direct_absorption_at_589_nm_per_μm": 0, "efficiency_of_an_ideal_solar_cell_0.5_μm_thick_by_direct_absorption_percent": 0.0}, "ground_state": {"method": "r²SCAN+rVV10", "program": "dft", "energy_above_hull_meV_per_atom": 0, "magnetic_order": "none"}, "notes_on_the_results": {"notes": ["Every transition is moved up by 0.72 eV, which makes the least direct gap 6.75 eV, as in HSE06. That is also its band gap, to within 0.02 eV.", "The transition across r²SCAN+rVV10's least direct gap, at Γ, is forbidden or nearly so: its Kane energy 2|p|²/m is under 0.01 eV. The first transition at that point whose mean Kane energy is 1 eV or more lies 0.05 eV higher.", "Some polarisation reaches 1 per μm at 6.82 eV, and at 6.94 eV all of them do, a spread of 0.13 eV. By axis, it is first reached at 6.82 eV across c and 6.94 eV along c.", "Up to 14 eV, the mean ε₂, smoothed by 0.1 eV, has peaks of 4.0 at 8.2 eV, 3.9 at 9.3 eV, 3.7 at 10.4 eV and 2.5 at 12.3 eV."]}, "run_times": {"this_property": ["HSE06 single point with band energies (10 atoms, 16 k-points, bands at 2 k-points): 8 s on 16 vCPUs (AMD EPYC).", "r²SCAN+rVV10 single point with independent-particle optics (10 atoms, 75 k-points, 107 bands, k·p interpolation between the k-points): 43 s on 4 vCPUs (AMD EPYC).", "r²SCAN+rVV10 single point with independent-particle optics (10 atoms, 75 k-points, 1 k-point for the optics, 43 empty bands): 19 s on 4 vCPUs (AMD EPYC).", "Together these used 6.3 vCPU-minutes."]}}